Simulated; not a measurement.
{"formula": "CaB2O4", "space_group": "Pbcn", "property": "surface energy and band edges", "of": {"face": "(0 0 1)", "termination": "O, with B at 0.22 Å beneath it as cut"}, "method": {"name": "r²SCAN on a slab, with HSE06 for the band edges that are marked so", "program": "dft", "known_error": "In our tests on ten faces, ionisation energies were on average 0.4 eV off in HSE06 and 0.8 in r²SCAN, and up to 1.1 and 1.7 too low (MgO), and seven faces' affinities 0.3 and 0.4 eV off on average, and up to 0.9 and 1.2; the surface energy is untested."}, "notes": ["The band edges are the crystal's own, and leave out the face's states in the gap.", "The cut breaks 8.0 Ca–O (2.33 Å) bonds per nm², for the two new faces together.", "The slab is bare and stoichiometric. A learned potential (PET-OMat) chose its cut and starting positions, from which r²SCAN relaxed it, with its middle held. A reconstruction may have been missed.", "The remaining notes are on the crystal's structure and ground state.", "A real form can lie above another if it is made at high pressure or temperature. DFT can also misrank two forms, as r²SCAN puts rutile above anatase, and hcp Co above bcc.", "The gap in r²SCAN is typically 20 to 30% too narrow, by our tests."], "caution": "Some of these results are doubtful; see the notes after them.", "values": {"surface_energy_J_per_m2": 0.44, "ionisation_energy_eV": 6.49, "electron_affinity_eV": 0.53, "ionisation_energy_hse06_eV": 7.34, "electron_affinity_hse06_eV": 0.21, "gap_at_face_eV": 5.63, "empty_surface_states_below_conduction_bottom_eV": 0.33, "tensile_surface_stress_averaged_over_directions_N_per_m": 1.0, "outer_atoms_move_out_from_slab_middle_A": {"O": -0.24}}, "structure": {"cell": {"a": 11.601, "b": 4.284, "c": 6.19}, "sites": [["Ca", "4c", 0, 0.2258, 0.25], ["B", "8d", 0.1924, 0.3287, 0.6263], ["O", "8d", 0.0864, 0.2278, 0.5906], ["O", "8d", 0.2079, 0.3482, 0.1493]], "relaxed_in": "r²SCAN", "starting_structure": "a measured one from the Crystallography Open Database", "slab": {"atoms": 84, "thickness_A": 18.6, "surface_cell": {"a": 4.28, "b": 11.6, "gamma": 90.0}}}, "ground_state": {"method": "r²SCAN", "program": "dft", "energy_above_hull_meV_per_atom": 22, "magnetic_order": "none"}, "notes_on_the_results": {"notes": ["The lowest of the face's empty states lies only 0.86 eV under the vacuum level, and so may reach well outside the face.", "The remaining notes are on the crystal's structure and ground state.", "The crystal lies 22 meV per atom above another structure of this formula, a measured one (COD 9009534) in space group Pccn."]}, "run_times": {"this_property": ["The learned potential PET-OMat, first guess at the structure, which DFT may not use (28 atoms): 11 s on 4 vCPUs (AMD EPYC).", "The learned potential PET-OMat, screening and relaxations of candidate slabs, 4 runs: from 4.7 min (at most 200 atoms, 1 face) to 20 min (at most 128 atoms, 13 faces) on 16 vCPUs, summing to 37 min.", "r²SCAN relaxation in a fixed cell (56 atoms, 8 k-points, cell with vacuum, 7 steps): 25 s on 16 vCPUs (AMD EPYC).", "r²SCAN single point, 3 runs: from 8 s (28 atoms, 45 k-points) to 32 s (56 atoms, 10 k-points, cell with vacuum) on 4 vCPUs, summing to 57 s.", "r²SCAN relaxation in a fixed cell, 5 runs (cell with vacuum): from 29 s (84 atoms, 8 k-points, 5 steps) to 93 s (168 atoms, 4 k-points, 7 steps) on 16 vCPUs (AMD EPYC), summing to 4.2 min.", "r²SCAN single point, 6 runs (cell with vacuum): from 11 s (56 atoms, 6 k-points) to 51 s (168 atoms, 5 k-points) on 16 vCPUs (AMD EPYC), summing to 2.8 min.", "r²SCAN single point, 2 runs: 13 s (28 atoms, 50 k-points) and 16 s (56 atoms, 3 k-points, cell with vacuum) on 4 vCPUs (AMD EPYC).", "r²SCAN single point with band energies, 3 runs (cell with vacuum): from 41 s (84 atoms, 10 k-points, bands at 21 k-points) to 2.5 min (168 atoms, 5 k-points, bands at 16 k-points) on 16 vCPUs (AMD EPYC), summing to 4.3 min.", "r²SCAN single point with band energies, 2 runs (28 atoms, 30 k-points, bands at 1 k-point): 11 to 12 s each on 4 vCPUs (AMD EPYC).", "HSE06 single point with band energies (28 atoms, 30 k-points, bands at 2 k-points): 24 s on 16 vCPUs (AMD EPYC).", "HSE06 single point, 2 runs (56 atoms, cell with vacuum): 39 s (3 k-points) and 46 s (6 k-points) on 16 vCPUs (AMD EPYC).", "Together these used 14 vCPU-hours.", "These runs were for 3 cuts of its faces together."]}}